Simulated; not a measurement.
{"formula": "NaNd2IrO6", "space_group": "P2_1/c", "property": "magnetic ground state among collinear orders", "method": {"name": "r²SCAN", "program": "our DFT code", "known_error": "On insulators without a U in our tests, it told rightly whether a magnet has a net moment or is an antiferromagnet in 124 of 135, missed measured ordered moments by 0.4 μB on average, and gave an order to 9 of 22 that really have none. Its competing phases and elements may have used one too. Put on one zero, their energies agreed within 0.13 meV per atom in nine of ten, but about one magnetic run in fifty ended in another state."}, "notes": ["The moments are spins alone, and a site's is that within a sphere whose radius is about 0.4 of its atom's shortest bond. That holds only a third to three quarters of a 4d or 5d ion's spin.", "A label such as O1 counts that element's sites, in the structure's order.", "Nd is calculated as trivalent, with its 4f electrons held in the core, so their moment and levels are left out. Its PAW file is pslibrary's, regenerated with an added f projector that was set by agreement with VASP."], "caution": "Some of these results are doubtful; see the notes after them.", "structure": {"cell": {"a": 5.498, "b": 5.908, "c": 9.518, "beta": 123.13}, "sites": [["Na", "2a", 0, 0, 0], ["Nd", "4e", 0.2245, 0.0736, 0.7441], ["Ir", "2d", 0.5, 0, 0.5], ["O", "4e", 0.1493, 0.1753, 0.4468], ["O", "4e", 0.279, 0.722, 0.438], ["O", "4e", 0.3776, 0.0452, 0.2629]], "relaxed_in": "r²SCAN", "starting_structure": "a measured one from the Crystallography Open Database"}, "values": {"magnetic_order_without_4f_moments": "antiferromagnetic", "kind_of_order_is_decided_in_this_method": true, "net_moment_without_4f_moments_μB_per_formula_unit": 0.0, "site_moments_without_4f_moments_μB": {"Ir": [0.83, -0.83], "O1": [0.07, -0.07], "O2": [0.18, -0.18], "O3": [0.06, -0.06]}, "list_of_orders": [{"order": "the ground state's order (spins opposed in none of the Ir–Ir pairs at 5.50 Å, half at 5.60 Å and all at 5.91 Å)", "energy_meV_per_magnetic_atom": -3.1}, {"order": "spins opposed in all of the Ir–Ir pairs at 5.50 Å, all at 5.60 Å and none at 5.91 Å", "energy_meV_per_magnetic_atom": -2.3}, {"order": "spins opposed in all of the Ir–Ir pairs at 5.50 Å, half at 5.60 Å and all at 5.91 Å", "energy_meV_per_magnetic_atom": -1.7}, {"order": "parallel spins", "energy_meV_per_magnetic_atom": 0}]}, "ground_state": {"method": "r²SCAN", "program": "our DFT code", "energy_above_hull_meV_per_atom": 0}, "notes_on_the_results": {"notes": ["By their coarse meshes of k-points, the list's energies can be several meV off.", "Spins are parallel out to 5.50 Å, and opposed in half of the Ir–Ir pairs at 5.60 Å and in half at 5.74 Å. The spins form (010) layers 3.0 Å apart, two up and two down.", "This is the lowest state found from nine collinear starts. The list's distances and energies, per Ir, are from rougher runs with fewer k-points, on the structure relaxed from parallel spins. With the two compared states relaxed and with the full k-points, this state lies 3.3 meV per Ir below parallel spins. The list leaves out further states, from +3.6 up.", "A further run with spin–orbit coupling gave no result, since in it the electrons did not reach self-consistency.", "Without a U, the gap in r²SCAN of a compound with moments on an open d shell can be several times too narrow.", "The ground state leaves out spin–orbit coupling, which is strong on Ir, and can change or remove the moments, and with them the order and any gap.", "By the formula's charges, its Ir has four 5d electrons, and in an octahedron spin–orbit coupling usually leaves such an ion with no moment (J = 0). So the real crystal may well have no moments on Ir, and no order of them. In our tests K₂OsBr₆ and Ba₂YIrO₆ kept their moments even with the coupling, though both are really non-magnetic (Warzanowski et al., doi:10.1103/PhysRevB.108.125120, 2023; and Hammerath et al., arXiv:1707.06027, 2017)."]}}